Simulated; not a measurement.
{"film": "amorphous In–Sn–Zn oxide (In:Sn:Zn = 3:1:2)", "defect": "an oxygen vacancy", "series": "Oxygen vacancies in amorphous In–Sn–Zn oxide (In:Sn:Zn = 3:1:2), from site to site", "method": "Plane-wave PAW DFT in our DFT code, at the one k-point (¼, ¼, ¼) and at the film's own fixed lattice. r²SCAN found the structures, with the middle of a smooth cutoff at 330 eV in the searches and then at 540 eV. HSE06, DD-PBE0 and HISS are single points at those structures, at 510 eV. DD-PBE0 has 1/ε∞ = 0.251 of exact exchange, by the film's calculated ε∞, and HISS is a double range-separated hybrid. An even number of electrons was relaxed without spin, and then tested for a lower magnetic state in r²SCAN, but in the hybrids only at saddles with a narrow gap. \"HSE06, relaxed\" is no single point, but has each structure converged again in HSE06. At each charge DFT relaxed starting structures about the site, and for a full shell that stayed there a learned potential proposed more. The lowest form at the site was taken, which needn't be the lowest in the cell. Where hops were searched, it then settled, step by step, into any lower minimum that it reaches with its electrons kept, either over less than 0.2 eV or, if that minimum is no hop away, by a way no higher than its lowest hop. Values are for the settled form unless they say otherwise. A vacancy lies at that O site of the perfect film which is left over when all O are matched to those by the least movement, so it can move while trapped electrons stay on some of the same metals. An ionised one often settles at another site, and its main level then includes that move. Annealing, which wasn't done, would let an ionised one find lower sites and the glass close up further about it, and so raise its levels. Where no other start held two electrons, some moved metals or an O by 1 to 3 Å to make room for them, and how fast such a form arises is unknown. A formation energy has the Fermi level at the conduction edge, counts O from ½O₂ and H from ½H₂ at rest, and has Kumagai and Oba's correction for a charge's images. A level (q/q′) is the Fermi level at which those charges tie. Levels are counted from the same method's conduction edge in the perfect cell, with its atoms at rest, so a negative one is in the gap and a positive one in the band. That edge is at Γ, from a 2×2×2 mesh. Electrons that spread over more than a quarter of the atoms are the band's, and give no value. Atoms' shares and charges, lengths and harmonic wavenumbers are r²SCAN's. A free energy adds the ideal gas and three modes for each atom that comes or goes, and no other change in the film's vibrations or edges. To see whether the glass itself had relaxed, each full shell's form was undone, with any missing O put back in the best of up to 25 holes. A form one hop away wasn't, and may include such a gain. It's the end of one of the lowest few hops, and others may end lower. A metal counts as bonded to O and to H within 2.65 and 2.45 Å for In, 2.6 and 2.35 Å for Sn and 2.5 and 2.25 Å for Zn. A bond to O is broken or made if it passes that by 0.15 Å on both sides. Coordinates are in Å from the O, the vacant site, the H or the middle of two H.", "film's_making": "The film is modelled by 6 cubic and periodic cells of 145 atoms, with no surface and no hydrogen of their own. They're fully oxidised (In at +3, Sn at +4, Zn at +2), so no cation dopes them, and they have no carriers. A learned potential cooled each from a melt, at 30 K/ps from 1,900 to 700 K, at no pressure. Its cations began mixed at random, and cells so small can't show whether they would separate. r²SCAN relaxed the cells to zero pressure, though a cube keeps a shear stress, mostly of 1 to 2 GPa, and aged them: it put a vacancy (neutral, and +2) or a proton at each O, or a hydride beside each metal atom, relaxed, undid that and relaxed again, and kept forms that were over 0.04 eV lower with no O–O or metal–metal bond. A wider search can still find lower ones. A sputtered or ALD film isn't made so, and its structure may differ.", "known_errors": "A random sample of defects was repeated, across some tens of amorphous oxides of In or Sn with various other cations. At the same structures, 34 r²SCAN levels differed in VASP by 0.03 eV, and 70 formation energies by 0.05 (root mean squares; 2 and 4% of the gap). From each method's conduction edge, 136 levels lay on average 0.53 eV higher in r²SCAN than in the RPA with G₀W₀'s edge, and 0.38 higher in HSE06 (20 and 14% of G₀W₀'s gap). DD-PBE0's and HISS's differed from the RPA's by 2 and 4% of it (root mean squares), though their gaps are 19 and 23% wider. None of those was a one-electron level, or that of a hydroxyl's own search. The following tests are of the same methods in amorphous In–Ga–Zn oxides, and not in this film. At 34 sites r²SCAN's search was repeated with twice the effort and another seed. Of their 60 forms, 49 kept their energy within 0.05 eV. Seven came out lower, by up to 0.4 eV (about 30% of r²SCAN's gap), and four higher, by up to 0.75. Forms in five compositions were relaxed again in cells eight times as large, in r²SCAN at the lower cutoff and with no new search. Some bare vacancies then gave their electrons to the band, and fell by 0.4 to 1.5 eV (30% of r²SCAN's gap or more), so the small cell can hold forms that a film wouldn't. They were all three neutral ones whose filled level lay within 0.3 eV of the conduction edge, three of 13 from there to 0.7, and seven of nine at +1 within 0.6, but none of 13 deeper forms. With electrons kept at the defect, 39 levels moved by 0.05 eV (root mean square; 4% of that gap), and 81 formation energies by 0.06, but 20 others, in which more than five atoms move over 0.5 Å, by 0.18 (15%). Where the ionised vacancy barely stays at its site, how far it settles depends on the search. ", "lab_check": "Nothing that this method gives for defects in this film has been checked against measurements. Against six measured amorphous oxides with Sn or Mg, HSE06's gaps were on average 31% too narrow, and HISS's and DD-PBE0's 12 and 15% off (root mean squares). What follows is of the same method in oxides of In, Ga and Zn alone. We found no measured thermodynamic level or formation energy of this defect in an amorphous film, so those and their trends with composition are unchecked. In crystalline ZnO, each method makes the vacancy deep, with no stable +1 charge, as is observed. Its filled level's depth there was 32% (1.0 eV) less than its absorption peak's energy in HSE06, which misses our bar of 0.8 eV, and 9 to 11% less in DD-PBE0 and HISS. With no bar set, 53 neutral vacancies' filled levels in amorphous InGaZnO₄ were compared with the mean optical depths of states in two sorts of transistor, which were put down to vacancies only by comparison with DFT. On average HSE06's were 17 and 31% too shallow, DD-PBE0's 36 and 13% too deep, and HISS's within 15%. HSE06's gap of amorphous InGaZnO₄ is 21% under measured ones, and DD-PBE0's and HISS's are 8 to 9% over.", "cell": {"atoms": "In30 Sn10 Zn20 O85", "side_Å": 12.29, "film's_density_g/cm³": 6.55}, "site": "cell 5, site 95 (In4), an O that was chosen at random, apart from its cell's others", "that_O_in_the_perfect_film": {"its_metals_(and_how_many_O_each_has)": "In at 2.06 Å (5 O), In at 2.22 Å (5 O), In at 2.26 Å (6 O), In at 2.36 Å (6 O)", "Bader_charge_e": -1.27, "electron's_potential_energy_over_the_mean_at_O_eV": -0.14, "atoms_within_3.5_Å_xyz": "O 0.00 0.00 0.00; In -0.20 2.04 -0.28; In 2.17 -0.22 -0.37; In -0.03 -0.91 2.07; In -2.31 -0.47 -0.14; O -1.85 0.18 1.96; O 2.20 -0.39 1.68; O -2.43 1.49 -0.89; O 1.74 -2.00 -1.48; O 0.92 -2.70 1.37; O 2.03 2.42 0.22; O 0.65 2.21 -2.20; O -2.27 -2.56 0.36; Zn 0.76 -3.35 -0.45"}, "cell's_gap_eV": {"r²SCAN": 1.1, "HSE06": 2.13, "DD-PBE0": 2.83, "HISS": 3.09, "HSE06, relaxed": 2.21}, "calculated_static_permittivity_in_the_correction": 14.7, "charges": [{"charge": "+2", "starting_structures": "27, of which 13 went to another place or bonding", "has_settled_at_another_O_site": {"its_metals_(and_how_many_O_each_has)": "Zn at 1.88 Å (4 O), Zn at 1.96 Å (4 O), Zn at 2.12 Å (4 O), In at 2.24 Å (6 O)", "Bader_charge_e": -1.27, "electron's_potential_energy_over_the_mean_at_O_eV": 0.19}, "from_the_chosen_site_Å": 5.66, "film's_change": {"furthest_move": "O by 2.14 Å", "move_over_0.5_Å": "11 O, 9 Zn and 1 In", "bonds_broken": "5 In–O, 3 Sn–O and 5 Zn–O", "bonds_made": "6 In–O, 1 Sn–O and 8 Zn–O"}, "atoms_within_3.5_Å_xyz": "Zn 1.09 -0.51 -0.91; O 0.90 -0.83 0.98; Zn 0.34 0.44 2.16; O 0.53 0.71 -2.36; O -0.23 -1.75 -1.81; In -1.37 1.40 -1.68; O -0.27 2.79 -0.52; Zn 0.11 -2.50 1.50; O -2.69 -0.18 -1.21; O -1.74 -2.61 0.51; O -0.45 2.19 2.47; O 2.37 -2.03 -1.27; Sn -2.16 -2.18 -1.53", "formation_energy_eV": {"r²SCAN": 1.29, "HSE06": 1.41, "DD-PBE0": 2.03, "HISS": 2.51, "HSE06, relaxed": 1.47}, "of_which_the_images'_correction_in_r²SCAN_eV": 0.2, "formation_energy_at_the_chosen_site,_before_it_settles_eV": {"r²SCAN": 3.56, "HSE06": 3.75, "DD-PBE0": 4.39, "HISS": 4.97}}, {"charge": "+1", "starting_structures": "4, of which 4 gave electrons to the conduction band", "no_form": "r²SCAN found none here, and the hybrids weren't tried."}, {"charge": "0", "starting_structures": "35", "trapped_electrons": {"of_the_highest_filled_level": "In with 4 O has 25% (and gains 0.78 e), In with 5 O has 8% (and gains 0.24 e)", "closest_of_those_metals": "In–In at 2.98 Å, against 3.28 in the perfect film"}, "film's_change": {"furthest_move": "In by 0.30 Å"}, "atoms_within_3.5_Å_xyz": "In -0.15 1.75 -0.28; In 2.18 -0.10 -0.39; In -0.10 -0.97 2.21; O -1.82 0.10 1.78; O 2.01 -0.39 1.66; In -2.60 -0.51 -0.18; O 1.69 -1.93 -1.44; O -2.52 1.41 -0.95; O 0.84 -2.70 1.36; O 0.70 2.22 -2.23; O 2.27 2.42 0.24; Zn 0.75 -3.37 -0.46", "trapped_electrons'_Kohn–Sham_level_eV": {"r²SCAN": -0.32, "HSE06": -0.79, "DD-PBE0": -1.44, "HISS": -1.23, "HSE06, relaxed": -0.92}, "formation_energy_eV": {"r²SCAN": 3.35, "HSE06": 3.11, "DD-PBE0": 3.14, "HISS": 3.58, "HSE06, relaxed": 3.1}}], "level_(+2/0)_from_the_conduction_edge_eV": {"r²SCAN": 1.03, "HSE06": 0.85, "DD-PBE0": 0.55, "HISS": 0.54, "HSE06, relaxed": 0.82}, "stable_charge_at_the_conduction_edge,_before_any_hop": {"r²SCAN": "+2", "HSE06": "+2", "DD-PBE0": "+2", "HISS": "+2", "HSE06, relaxed": "+2"}, "those_methods_agree_on_it": true, "levels_with_every_charge_at_the_chosen_site_eV": {"(+2/0)": {"r²SCAN": -0.11, "HSE06": -0.32, "DD-PBE0": -0.62, "HISS": -0.7}}, "notes": ["At charge +2, the film doesn't go back once the defect is undone, but in r²SCAN stays 0.49 eV over where it began.", "At charge 0, r²SCAN's search found a way under 0.2 eV high on which it gives electrons to the conduction band.", "At charge +2, a plain relaxation, as the O left it, took the vacancy to another site, and lower than its form at the chosen site settled, so it settled from there instead."], "note_on_the_runs": "A run of rough relaxations has up to four, with the time of all and the steps of the longest.", "run_times": ["rough r²SCAN relaxations of a search, in our DFT code, 31 runs (144 to 145 atoms): 67 to 1,217 s each on 4 vCPUs (AMD EPYC, Intel Xeon).", "relaxations with a learned potential, and not DFT, 2 runs (144 atoms): 7 to 9 s each on one shared H100.", "r²SCAN relaxation and single point, in our DFT code, 5 runs (144 to 145 atoms): 140 to 296 s each on 8 vCPUs (AMD EPYC, Intel Xeon).", "single points in HSE06, DD-PBE0, HISS, with the search for lower states, in our DFT code, 4 runs (144 to 145 atoms): 38 to 64 s each on one H100.", "HSE06 relaxation and single point, in our DFT code, 4 runs (144 to 145 atoms): 19 to 29 s each on one H100.", "the molecule O₂ in each method, in our DFT code (2 atoms): 559 s on 8 vCPUs (Intel Xeon).", "r²SCAN force constants by finite differences, in our DFT code (145 atoms): 152 s on 8 vCPUs (AMD EPYC).", "single points in r²SCAN, HSE06, DD-PBE0, HISS, with the search for lower states, in our DFT code (145 atoms): 110 s on one H100.", "single points in HSE06, with the search for lower states, in our DFT code (145 atoms): 33 s on one H100."]}